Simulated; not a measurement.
{"formula": "BaNi5", "space_group": "P6/mmm", "property": "relaxed structure and formation energy", "method": {"name": "r²SCAN", "program": "dft", "known_error": "On magnetic metals in our tests, it missed measured formation enthalpies by 0.08 eV per atom and volumes by 2% on average. Its competing phases and elements may have used any of our builds. Put on one zero, their energies agreed within 0.13 meV per atom in nine of ten, but about one magnetic run in fifty ended in another state."}, "notes": ["A learned potential took the relaxation's first steps, and DFT finished it. No distortion of lower symmetry was looked for, except any that an order of spins or orbitals brings, so the crystal may be unstable against one.", "The hull is built from a list of measured and predicted phases of these elements, in the same method. Most of those were relaxed by a learned potential and then loosely by DFT, which in a few left the potential's cell as it was.", "In our tests the cohesive energies of 22 transition metals missed by 0.4 eV per atom on average, and a compound carries its elements' errors in proportion.", "The states at the Fermi level are averaged over about 0.1 eV.", "A label such as Ni1 counts that element's sites, in the structure's order.", "The formation energy is relative to bcc Ba and ferromagnetic fcc Ni.", "r²SCAN can give a metal moments that are too large, or that the real one lacks, and can choose the wrong order."], "values": {"formation_energy_eV_per_atom": 0.125, "energy_above_hull_meV_per_atom": 132, "cohesive_energy_eV_per_atom": 4.09, "band_gap_eV": 0.0, "states_at_fermi_level_per_eV_per_atom": 0.83, "unenhanced_sommerfeld_coefficient_mJ_per_K2_per_mol_of_atoms": 1.96, "density_g_per_cm3": 8.03, "volume_Å3_per_atom": 14.86, "magnetic_order": "ferromagnetic", "kind_of_order_is_decided_in_this_method": true, "net_moment_μB_per_formula_unit": 2.45, "dimensions_of_bonding": 3, "is_polar": false, "nearest_neighbours_Å": {"Ni–Ni": 2.44, "Ba–Ni": 2.97}, "neighbours": {"Ba": "18 Ni (6 at 2.97 and 12 at 3.22 Å)", "Ni1": "9 Ni (6 at 2.44 and 3 at 2.97 Å) and 3 Ba at 2.97 Å", "Ni2": "8 Ni (4 at 2.44 and 4 at 2.58 Å) and 4 Ba at 3.22 Å [icosahedron]"}, "shortest_distances_of_other_pairs_Å": {"Ba–Ba": 3.88}, "lowest_mixture_of_other_formulas": [{"formula": "Ni", "share_of_atoms": 0.583}, {"formula": "Ba2Ni3", "space_group": "P-3m1", "share_of_atoms": 0.417, "formation_energy_eV_per_atom": -0.018, "structure_is_from": "OQMD"}], "energy_above_that_mixture_meV_per_atom": 132}, "structure": {"cell": {"a": 5.15, "c": 3.881}, "sites": [["Ba", "1a", 0, 0, 0], ["Ni", "2c", "1/3", "2/3", 0], ["Ni", "3g", 0.5, 0, 0.5]], "relaxed_in": "r²SCAN", "before_relaxation": {"source": "a calculated one from the Alexandria database", "space_group": "P6/mmm", "cell": {"a": 5.215, "c": 3.927}, "sites": [["Ba", "1a", 0, 0, 0], ["Ni", "2c", "1/3", "2/3", 0], ["Ni", "3g", 0.5, 0, 0.5]]}}, "notes_on_the_results": {"notes": ["Another structure of this formula, one built by analogy with a form of CaNi₅, in space group Imma, is level with the crystal, and has nearly the same volume.", "The relaxed crystal is itself among the listed phases, one built by analogy with a form of CaNi₅."]}, "run_times": {"relaxation_and_ground_state": ["The learned potential PET-OMat, first guess at the structure, which DFT may not use (6 atoms): 8 s on 4 vCPUs (AMD EPYC).", "r²SCAN single point, 13 runs: from 6 s (6 atoms, 441 k-points, light settings) to 35 s (6 atoms, 441 k-points, spin-polarised, light settings) on 4 vCPUs (Intel Xeon), summing to 4.0 min.", "r²SCAN single point, 3 runs (12 atoms, spin-polarised): from 21 s (245 k-points, light settings) to 28 s (700 k-points) on 16 vCPUs (Intel Xeon), summing to 77 s.", "r²SCAN relaxation (6 atoms, 490 k-points, spin-polarised, 5 steps): 27 s on 4 vCPUs (Intel Xeon).", "r²SCAN relaxation (12 atoms, 700 k-points, spin-polarised, 4 steps): 26 s on 16 vCPUs (Intel Xeon).", "r²SCAN single point with band energies (6 atoms, 1,300 k-points, bands at 213 k-points, spin-polarised): 24 s on 16 vCPUs (Intel Xeon).", "Together these used 52 vCPU-minutes."]}}